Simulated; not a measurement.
{"subject": "Diffusion of F along the Σ3 (112)[1-10] symmetric tilt boundary of Ta (bcc)", "series": ["Solutes and the host's own atoms diffusing along the Σ3 (112)[1-10] symmetric tilt boundary of Ta (bcc), in which the moving element changes", "Diffusion of F along grain boundaries of Ta (bcc), in which the boundary changes", "Diffusion of F along the Σ3 (112)[1-10] symmetric tilt boundary of metals, in which the host changes"], "method": "Plane-wave PAW r²SCAN, at a cutoff of 570 eV, with no spin–orbit coupling, zero-point energy, tunnelling or entropy. The periodic cell has 108 sites and one defect, 9.3 Å from its images. Its size is fixed, as are the atoms at its second boundary, 12.2 Å away. The perfect crystal's cell has 128 sites, and meshes that are about as dense. A learned potential proposed the defect's forms and the hops between them, some of several atoms at once, within about 4.5 Å of the boundary. An optimiser of ours then relaxed on r²SCAN's forces the forms that might be lowest, and the forms and saddles of the lowest routes, aiming at 0.03 eV/Å, on 5 k-points and with a Gaussian smearing of 0.25 eV. Those runs had no spin. Hops in which atoms pass from site to site in a ring round the cell were left out. Each relaxed hop was traced from end to end, in steps that move no atom by more than about 1 Å, so a short one may have no points but its ends and its top. No frequencies were calculated. Each energy is a single point on 30 k-points, with a search for lower electronic states, extrapolated from a smearing of 0.15 eV. There the program solves a few k-points and interpolates to the rest, and the search's trials take a coarser mesh. The other methods are such single points on r²SCAN's deciding structures, on 30 k-points, scaled to their own volume of Ta: PBEsol (510 eV, lengths × 0.9924) and RPBE (510 eV, lengths × 1.0104). Lengths, charges and moments are r²SCAN's. A route is a chain of hops that carries F on without end, at least partly along the named direction, and its migration barrier is its highest point over that defect's lowest form. A guest and its vacancy or extra atom travel together, within about half the cell's width, so routes on which they part are left out. Each activation energy counts from the lowest state in its own cell, so where the boundary binds the mover it can have a higher one than the crystal and still carry more. An activation energy adds the cost of forming that defect from the lowest state of F in the same cell, with the host's atoms taken from or given to the perfect crystal.", "known_errors": "In random cases without a gap, a second search, twice as hard and on another potential, changed the easiest direction's value by 0.03 eV on average (2% of the mean value), and by over 0.1 eV in 4 of 32, and the other direction's by 0.02 eV on average (1% of the mean value), and by over 0.1 eV in 3 of 32. In tests, mostly of metals' grain boundaries, a new search in a cell of about twice the area changed the easiest direction's value by 0.15 eV on average (8% of the mean value), and by over 0.1 eV in 7 of 12, and the other direction's by 0.13 eV on average (6% of the mean value), and by over 0.1 eV in 3 of 11. One ordered boundary or interface at 0 K isn't a real one, which is more disordered and has many routes.", "lab_check": "This sort missed its lab check, of activation energies in metals. Differences between guests in one metal were off by 0.41 eV, or 148% of their measured size. Differences between metals' self-diffusion were off by 0.50 eV, or 54% of their measured size. Most guests' measurements are of the triple product, which includes segregation, and were compared with the route's top over the guest in the perfect crystal. The median of three of our higher-energy boundaries stood for a polycrystal. Each was taken in its easiest direction, though a real polycrystal needs the harder ones too.", "clean_boundary": {"method": "r²SCAN", "crystal": "bcc", "sigma": 3, "disorientation_deg": 60.0, "energy_J_m2": 0.256, "excess_volume_A": 0.04, "work_of_separation_J_m2": 5.55, "roomiest_hole_radius_A": 1.9, "roomiest_hole_radius_in_the_bulk_A": 1.85, "repeat_in_coincidence_cells": 1, "found_by": "A search of 3,547 trials on interatomic potentials, ranked by the learned PET-MAD, varied the grains' slide, the boundary's number of atoms and its repeat, at the crystal's composition. r²SCAN relaxed the lowest candidates, and this is the lowest of those that ended soundly, or the simplest that ties with it."}, "in_the_perfect_crystal": [{"defect": "F on a site", "searched": {"PET-MAD": {"starts": 5, "forms": 1}, "r²SCAN": {"forms": 1}}, "forms": [{"form": "A", "F": {"neighbours_A": {"Ta": [2.22, 2.33, 2.33, 2.33, 2.34]}, "next_atom_beyond_those_A": 3.62, "Voronoi_volume_A3": 15.7, "from_the_nearest_Ta_site_A": 1.31, "Bader_charge_e": -0.85}, "over_the_lowest_form_eV": {"r²SCAN": 0.0}}], "lowest_form_over_the_lowest_state_of_F_here_eV": {"r²SCAN": 1.21, "PBEsol": 1.06, "RPBE": 0.92}}, {"defect": "F in place of Ta, with one Ta vacancy", "not_calculated": "The learned potential put this defect's forms, and any routes that it found, over 1 eV above another's."}, {"defect": "F as an interstitial", "searched": {"PET-MAD": {"starts": 22, "forms": 2, "paths": 105}, "r²SCAN": {"forms": 1, "paths": 5, "further_tops_looked_at": 8}}, "forms": [{"form": "A", "F": {"neighbours_A": {"Ta": [2.07, 2.07, 2.39, 2.4, 2.4, 2.41]}, "next_atom_beyond_those_A": 3.7, "Voronoi_volume_A3": 11.9, "Bader_charge_e": -0.88}, "over_the_lowest_form_eV": {"r²SCAN": 0.0}}], "lowest_form_over_the_lowest_state_of_F_here_eV": {"r²SCAN": 0.0, "PBEsol": 0.0, "RPBE": 0.0}, "main_hops": [{"hop": 1, "between_forms": ["A", "A"], "atoms_that_move_A": [["F", 1.65]], "F_at_the_top": {"neighbours_A": {"Ta": [2.1, 2.11, 2.11, 2.11]}, "next_atom_beyond_those_A": 3.07, "Voronoi_volume_A3": 12.5, "Bader_charge_e": -0.88}, "top_over_its_two_ends_eV": {"r²SCAN": [0.5, 0.5]}, "top_over_the_lowest_form_eV": {"r²SCAN": 0.5}}], "lowest_route_in_any_direction": {"hops_in_a_repeat": 3, "repeat_A": 3.3, "highest_hop": 1, "migration_barrier_eV": {"r²SCAN": 0.5, "PBEsol": 0.45, "RPBE": 0.4}}}], "at_the_boundary": [{"defect": "F on a site", "searched": {"PET-MAD": {"starts": 17, "forms": 5}, "r²SCAN": {"forms": 1}}, "forms": [{"form": "A", "F": {"height_A": 2.58, "neighbours_A": {"Ta": [2.23, 2.27, 2.33, 2.37, 2.39]}, "next_atom_beyond_those_A": 3.54, "Voronoi_volume_A3": 15.8, "from_the_nearest_Ta_site_A": 1.24, "Bader_charge_e": -0.85}, "over_the_lowest_form_eV": {"r²SCAN": 0.0}}], "lowest_form_over_the_lowest_state_of_F_here_eV": {"r²SCAN": 1.24, "PBEsol": 1.09, "RPBE": 0.93}}, {"defect": "F in place of Ta, with one Ta vacancy", "not_calculated": "The learned potential put this defect's forms, and any routes that it found, over 1 eV above another's."}, {"defect": "F as an interstitial", "searched": {"PET-MAD": {"starts": 60, "forms": 18, "paths": 1751}, "r²SCAN": {"forms": 10, "paths": 29, "further_tops_looked_at": 58}}, "forms": [{"form": "A", "F": {"height_A": 0.65, "neighbours_A": {"Ta": [2.11, 2.16, 2.2, 2.37, 2.39, 2.41]}, "next_atom_beyond_those_A": 3.55, "Voronoi_volume_A3": 11.7, "Bader_charge_e": -0.89}, "over_the_lowest_form_eV": {"r²SCAN": 0.0}}, {"form": "B", "F": {"height_A": 4.74, "neighbours_A": {"Ta": [2.06, 2.07, 2.37, 2.38, 2.39, 2.4]}, "next_atom_beyond_those_A": 3.68, "Voronoi_volume_A3": 11.8, "Bader_charge_e": -0.88}, "over_the_lowest_form_eV": {"r²SCAN": 0.34}}, {"form": "C", "F": {"height_A": 4.11, "neighbours_A": {"Ta": [2.06, 2.06, 2.34, 2.4, 2.4, 2.44]}, "next_atom_beyond_those_A": 3.64, "Voronoi_volume_A3": 11.8, "Bader_charge_e": -0.88}, "over_the_lowest_form_eV": {"r²SCAN": 0.39}}, {"form": "D", "F": {"height_A": 2.13, "neighbours_A": {"Ta": [2.05, 2.06, 2.29, 2.36, 2.38, 2.61]}, "next_atom_beyond_those_A": 3.63, "Voronoi_volume_A3": 11.9, "Bader_charge_e": -0.88}, "over_the_lowest_form_eV": {"r²SCAN": 0.61}}], "lowest_form_over_the_lowest_state_of_F_here_eV": {"r²SCAN": 0.0, "PBEsol": 0.0, "RPBE": 0.0}, "main_hops": [{"hop": 1, "between_forms": ["B", "C"], "atoms_that_move_A": [["F", 2.28]], "F_at_the_top": {"height_A": 4.73, "neighbours_A": {"Ta": [2.1, 2.1, 2.1, 2.1]}, "next_atom_beyond_those_A": 3.05, "Voronoi_volume_A3": 12.4, "Bader_charge_e": -0.88}, "top_over_its_two_ends_eV": {"r²SCAN": [0.49, 0.44]}, "top_over_the_lowest_form_eV": {"r²SCAN": 0.83}}, {"hop": 2, "between_forms": ["A", "D"], "atoms_that_move_A": [["F", 3.34]], "F_at_the_top": {"height_A": 1.77, "neighbours_A": {"Ta": [2.08, 2.1, 2.13, 2.14]}, "next_atom_beyond_those_A": 2.91, "Voronoi_volume_A3": 12.4, "Bader_charge_e": -0.88}, "top_over_its_two_ends_eV": {"r²SCAN": [0.85, 0.25]}, "top_over_the_lowest_form_eV": {"r²SCAN": 0.85}}, {"hop": 3, "between_forms": ["B", "C"], "atoms_that_move_A": [["F", 1.63]], "F_at_the_top": {"height_A": 4.4, "neighbours_A": {"Ta": [2.09, 2.1, 2.1, 2.11]}, "next_atom_beyond_those_A": 3.02, "Voronoi_volume_A3": 12.3, "Bader_charge_e": -0.88}, "top_over_its_two_ends_eV": {"r²SCAN": [0.52, 0.47]}, "top_over_the_lowest_form_eV": {"r²SCAN": 0.86}}], "lowest_route_along_[1-10]": {"hops_in_a_repeat": 4, "repeat_A": {"[1-10]": 4.67, "[11-1]": 0.0}, "highest_hop": 2, "migration_barrier_eV": {"r²SCAN": 0.85, "PBEsol": 0.82, "RPBE": 0.73}}, "lowest_route_along_[11-1]": {"hops_in_a_repeat": 2, "repeat_A": {"[1-10]": 0.0, "[11-1]": 2.86}, "highest_hop": 3, "migration_barrier_eV": {"r²SCAN": 0.86, "PBEsol": 0.84, "RPBE": 0.75}}}], "result": {"in the perfect crystal": {"carried_in_r²SCAN_by": "F as an interstitial", "activation_energy_eV": {"r²SCAN": 0.5, "PBEsol": 0.45, "RPBE": 0.4}}, "along [1-10]": {"carried_in_r²SCAN_by": "F as an interstitial", "activation_energy_eV": {"r²SCAN": 0.85, "PBEsol": 0.82, "RPBE": 0.73}}, "along [11-1]": {"carried_in_r²SCAN_by": "F as an interstitial", "activation_energy_eV": {"r²SCAN": 0.86, "PBEsol": 0.84, "RPBE": 0.75}}, "segregation_energy_eV_negative_if_bound": {"r²SCAN": -0.27, "PBEsol": -0.3, "RPBE": -0.26}, "easiest_top_over_the_lowest_state_in_the_perfect_crystal_eV": {"r²SCAN": 0.58, "PBEsol": 0.52, "RPBE": 0.47}, "easiest_direction_less_the_perfect_crystal_eV": {"r²SCAN": 0.35, "PBEsol": 0.37, "RPBE": 0.33}, "agreement": "The methods agree on the sign. In r²SCAN, PBEsol and RPBE the activation energy is higher along the boundary. They span 0.04 eV, or 11% of the largest.", "with_the_segregation_energy_counted": {"about": "That difference plus the segregation energy is the change in the activation energy of the flux of F, while it's dilute and in equilibrium with the perfect crystal. A strongly bound one soon fills its sites, and then gains less.", "easiest_direction_less_the_perfect_crystal_eV": {"r²SCAN": 0.08, "PBEsol": 0.07, "RPBE": 0.07}, "agreement": "The methods agree on the sign. In r²SCAN, PBEsol and RPBE that flux has a higher activation energy along the boundary. They span 0.01 eV, or 12% of the largest."}, "log10_rates": {"about": "The common logarithm of (kT/h) exp(−E/kT), per second, with that activation energy as E. The prefactor is assumed, and entropies and correlation are left out, so it may be off by a few powers of ten.", "at_100_C": {"easiest direction": {"r²SCAN": 1.4, "PBEsol": 1.8, "RPBE": 3.0, "spread": 1.6}, "perfect crystal": {"r²SCAN": 6.1, "PBEsol": 6.8, "RPBE": 7.5, "spread": 1.4}}, "at_400_C": {"easiest direction": {"r²SCAN": 6.8, "PBEsol": 7.0, "RPBE": 7.7, "spread": 0.9}, "perfect crystal": {"r²SCAN": 9.4, "PBEsol": 9.8, "RPBE": 10.2, "spread": 0.8}}}}, "structures": {"of": "F as an interstitial, at the boundary, relaxed in r²SCAN", "cell_A": [[9.3474, 0.0, 0.0], [4.6737, 8.5862, 0.0], [0.0, 0.0, 24.359]], "boundary_at_z_A": 12.18, "symbols": "Ta Ta Ta Ta Ta Ta Ta Ta Ta Ta Ta Ta Ta Ta Ta Ta Ta Ta Ta Ta Ta Ta Ta Ta Ta Ta Ta Ta Ta Ta Ta Ta Ta Ta Ta Ta Ta Ta Ta Ta Ta Ta Ta Ta Ta Ta Ta Ta Ta Ta Ta Ta Ta Ta Ta Ta Ta Ta Ta Ta Ta Ta Ta Ta Ta Ta Ta Ta Ta Ta Ta Ta Ta Ta Ta Ta Ta Ta Ta Ta Ta Ta Ta Ta Ta Ta Ta Ta Ta Ta Ta Ta Ta Ta Ta Ta Ta Ta Ta Ta Ta Ta Ta Ta Ta Ta Ta Ta F", "lowest_form_A": [[1.17, 1.59, 0.67], [3.5, 0.16, 23.69], [5.84, 1.59, 0.67], [8.18, 0.16, 23.69], [5.84, 4.45, 0.67], [8.18, 3.02, 23.69], [5.84, 7.32, 0.67], [8.18, 5.88, 23.69], [10.52, 4.45, 0.67], [12.85, 3.02, 23.69], [10.52, 7.32, 0.67], [12.85, 5.88, 23.69], [3.5, 0.73, 2.07], [1.17, 2.64, 3.38], [3.51, 1.67, 4.72], [1.17, 0.7, 6.07], [3.51, 2.6, 7.43], [1.18, 1.63, 8.77], [3.5, 0.68, 10.08], [1.18, 2.68, 11.5], [3.45, 1.32, 12.85], [1.18, 2.18, 14.25], [3.52, 0.29, 15.59], [1.18, 1.24, 16.93], [3.5, 2.2, 18.3], [1.17, 0.28, 19.64], [3.5, 1.24, 20.99], [1.17, 2.18, 22.3], [8.18, 0.73, 2.07], [5.84, 2.64, 3.38], [8.18, 1.67, 4.72], [5.85, 0.72, 6.06], [8.18, 2.6, 7.43], [5.85, 1.65, 8.78], [8.2, 0.68, 10.08], [5.85, 2.84, 11.41], [8.24, 1.32, 12.85], [5.85, 2.41, 14.54], [8.19, 0.29, 15.59], [5.85, 1.25, 17.0], [8.2, 2.2, 18.3], [5.84, 0.29, 19.64], [8.18, 1.24, 20.99], [5.84, 2.18, 22.29], [8.18, 3.59, 2.07], [5.84, 5.5, 3.37], [8.18, 4.53, 4.72], [5.85, 3.57, 6.08], [8.18, 5.46, 7.42], [5.85, 4.51, 8.79], [8.18, 3.54, 10.1], [5.85, 5.64, 11.49], [8.19, 4.19, 12.85], [5.85, 5.13, 14.25], [8.23, 3.17, 15.6], [5.85, 4.13, 16.93], [8.19, 5.07, 18.28], [5.84, 3.15, 19.65], [8.18, 4.1, 20.98], [5.84, 5.04, 22.29], [8.18, 6.45, 2.07], [5.84, 8.36, 3.37], [8.18, 7.4, 4.72], [5.85, 6.42, 6.07], [8.18, 8.33, 7.41], [5.85, 7.37, 8.77], [8.21, 6.41, 10.08], [5.85, 8.44, 11.51], [8.22, 7.05, 12.84], [5.85, 7.93, 14.26], [8.21, 6.03, 15.57], [5.85, 6.98, 16.92], [8.18, 7.92, 18.28], [5.84, 6.0, 19.62], [8.18, 6.96, 20.98], [5.84, 7.91, 22.29], [12.85, 3.59, 2.07], [10.52, 5.5, 3.38], [12.86, 4.53, 4.72], [10.52, 3.56, 6.07], [12.87, 5.46, 7.42], [10.53, 4.47, 8.76], [12.87, 3.55, 10.1], [10.53, 5.49, 11.47], [12.86, 4.19, 12.85], [10.52, 5.05, 14.25], [12.82, 3.16, 15.6], [10.52, 4.11, 16.94], [12.85, 5.07, 18.28], [10.52, 3.14, 19.64], [12.85, 4.1, 20.98], [10.52, 5.04, 22.29], [12.85, 6.45, 2.07], [10.52, 8.36, 3.37], [12.86, 7.4, 4.72], [10.52, 6.43, 6.07], [12.87, 8.33, 7.41], [10.52, 7.33, 8.7], [12.84, 6.41, 10.08], [10.52, 8.24, 11.29], [12.83, 7.04, 12.84], [10.52, 7.89, 14.29], [12.84, 6.03, 15.57], [10.52, 6.97, 16.94], [12.86, 7.92, 18.28], [10.52, 6.01, 19.63], [12.86, 6.96, 20.98], [10.52, 7.9, 22.29], [5.86, 1.17, 12.83]], "top_of_the_easiest_route_A": [[1.17, 1.59, 0.67], [3.5, 0.16, 23.69], [5.84, 1.59, 0.67], [8.18, 0.16, 23.69], [5.84, 4.45, 0.67], [8.18, 3.02, 23.69], [5.84, 7.32, 0.67], [8.18, 5.88, 23.69], [10.52, 4.45, 0.67], [12.85, 3.02, 23.69], [10.52, 7.32, 0.67], [12.85, 5.88, 23.69], [3.5, 0.73, 2.07], [1.17, 2.65, 3.38], [3.51, 1.68, 4.72], [1.18, 0.72, 6.06], [3.51, 2.61, 7.42], [1.18, 1.66, 8.76], [3.51, 0.69, 10.08], [1.2, 2.73, 11.47], [3.5, 1.26, 12.86], [1.18, 2.17, 14.26], [3.48, 0.28, 15.59], [1.22, 1.27, 16.98], [3.51, 2.2, 18.3], [1.18, 0.29, 19.66], [3.51, 1.24, 20.99], [1.17, 2.18, 22.3], [8.18, 0.73, 2.07], [5.84, 2.65, 3.38], [8.18, 1.68, 4.72], [5.85, 0.72, 6.06], [8.19, 2.62, 7.42], [5.86, 1.65, 8.77], [8.19, 0.69, 10.07], [5.88, 2.65, 11.5], [8.27, 1.44, 12.73], [5.81, 2.24, 14.28], [8.24, 0.42, 15.86], [5.83, 1.26, 16.94], [8.18, 2.21, 18.29], [5.84, 0.28, 19.65], [8.18, 1.25, 21.0], [5.84, 2.18, 22.3], [8.18, 3.59, 2.07], [5.84, 5.51, 3.37], [8.18, 4.54, 4.72], [5.85, 3.58, 6.07], [8.18, 5.48, 7.41], [5.86, 4.51, 8.76], [8.19, 3.56, 10.1], [5.88, 5.52, 11.43], [8.2, 4.22, 12.83], [5.83, 5.04, 14.24], [8.18, 3.17, 15.57], [5.85, 4.12, 16.93], [8.18, 5.07, 18.28], [5.84, 3.15, 19.64], [8.18, 4.1, 20.97], [5.84, 5.04, 22.29], [8.18, 6.46, 2.06], [5.84, 8.37, 3.37], [8.18, 7.4, 4.71], [5.85, 6.44, 6.06], [8.18, 8.34, 7.41], [5.86, 7.38, 8.75], [8.19, 6.42, 10.05], [5.84, 8.43, 11.5], [8.15, 7.02, 12.81], [5.91, 7.88, 14.28], [8.19, 6.01, 15.57], [5.84, 6.98, 16.94], [8.18, 7.91, 18.29], [5.85, 6.0, 19.63], [8.18, 6.96, 20.98], [5.85, 7.91, 22.3], [12.85, 3.6, 2.07], [10.51, 5.51, 3.37], [12.86, 4.54, 4.72], [10.52, 3.58, 6.06], [12.86, 5.48, 7.4], [10.52, 4.5, 8.75], [12.88, 3.54, 10.07], [10.53, 5.57, 11.44], [12.88, 4.07, 12.84], [10.55, 5.05, 14.23], [12.86, 3.14, 15.58], [10.52, 4.12, 16.93], [12.86, 5.05, 18.28], [10.52, 3.15, 19.64], [12.85, 4.1, 20.98], [10.52, 5.04, 22.29], [12.85, 6.46, 2.07], [10.52, 8.37, 3.37], [12.86, 7.4, 4.71], [10.52, 6.44, 6.06], [12.86, 8.35, 7.4], [10.51, 7.38, 8.74], [12.87, 6.4, 10.0], [10.48, 8.4, 11.4], [12.92, 6.81, 12.64], [10.36, 7.85, 14.26], [12.87, 5.94, 15.61], [10.52, 6.97, 16.92], [12.86, 7.91, 18.36], [10.51, 6.01, 19.63], [12.85, 6.97, 20.99], [10.51, 7.91, 22.29], [7.73, -0.22, 13.95]]}, "run_times": ["search for forms and paths on the learned potential PET-MAD, 40 runs (108 to 129 atoms): 1 to 3,349 s each on 8 vCPUs (AMD EPYC 9755, AMD EPYC 9845).", "search for forms and paths on the learned potential PET-MAD, 3 runs (107 to 109 atoms): 46 to 4,882 s each on 16 vCPUs (AMD EPYC 9755, Intel Xeon 6975P-C).", "force constants on the learned potential PET-MAD, from which DFT's optimiser starts, 21 runs (108 to 109 atoms): 39 to 125 s each on 8 vCPUs (AMD EPYC 9755).", "r²SCAN relaxations of forms, paths and saddles in the DFT code, 34 runs (108 to 109 atoms): 21 to 308 s each on one H100.", "r²SCAN single point, with a search for lower electronic states, in the DFT code, 14 runs (108 to 129 atoms): 56 to 80 s each on one H100.", "PBEsol stresses of the perfect crystal, for its lattice, in the DFT code (1 atoms): 38 s on 16 vCPUs (Intel Xeon).", "PBEsol single point, with a search for lower electronic states, in the DFT code, 10 runs (108 to 129 atoms): 20 to 42 s each on one H100.", "RPBE stresses of the perfect crystal, for its lattice, in the DFT code (1 atoms): 9 s on 16 vCPUs (Intel Xeon).", "RPBE single point, with a search for lower electronic states, in the DFT code, 10 runs (108 to 129 atoms): 21 to 34 s each on one H100.", "r²SCAN relaxations of forms, paths and saddles in the DFT code, 15 runs (128 to 129 atoms): 28 to 3,884 s each on 16 vCPUs (AMD EPYC 9755, Intel Xeon Platinum 8488C).", "r²SCAN relaxations of forms, paths and saddles in the DFT code, in which at least one calculation stopped for want of memory, 2 runs: 559 to 719 s each on 16 vCPUs (AMD EPYC 9755).", "r²SCAN relaxations of forms, paths and saddles in the DFT code, 2 runs (129 atoms): 1,170 to 1,663 s each on 32 vCPUs (AMD EPYC 9755)."]}